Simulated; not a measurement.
{"formula": "Bi4O7", "space_group": "P-1", "property": "dielectric response", "method": {"name": "r²SCAN perturbation theory, at 0 K", "program": "dft", "known_error": "In our tests of r²SCAN on salts of Pb or Bi, without spin–orbit coupling, the static permittivity was typically 17% from the measured one and up to 68% (12 crystals), and no electronic permittivity under 10 was compared with a measurement."}, "notes": ["The indices and the reflectance, at normal incidence, hold well below the gap and above the vibrations, and the polarisability is by Clausius and Mossotti's relation. A single permittivity is a mean over directions, and the single index and the reflectance follow from the mean electronic permittivity. The principal indices are listed lowest first, and the birefringence is their spread.", "Tensors have x along a and y in the plane of a and b, and a Born tensor is that of the atom at its site's listed position, with a row for each direction of the field. An element's sites are numbered in the structure's order.", "The listed frequencies are harmonic, at Γ and transverse, with each degenerate set given once. Stability away from Γ wasn't calculated.", "The remaining notes are on the crystal's structure and ground state.", "The gap in r²SCAN is typically 20 to 30% too narrow, by our tests."], "structure": {"cell": {"a": 6.77, "b": 7.01, "c": 7.816, "alpha": 72.7, "beta": 88.79, "gamma": 76.6}, "sites": [["Bi", "1a", 0, 0, 0], ["Bi", "1b", 0, 0, 0.5], ["Bi", "2i", 0.2635, 0.4889, 0.3809], ["Bi", "2i", 0.2737, 0.5203, 0.8749], ["Bi", "2i", 0.4842, 0.0067, 0.7586], ["O", "2i", 0.1115, 0.9113, 0.7733], ["O", "2i", 0.102, 0.6819, 0.535], ["O", "2i", 0.1068, 0.6836, 0.1302], ["O", "2i", 0.2859, 0.0462, 0.4371], ["O", "2i", 0.2842, 0.0677, 0.0237], ["O", "2i", 0.4758, 0.376, 0.6905], ["O", "2i", 0.4739, 0.3386, 0.132]], "relaxed_in": "r²SCAN", "starting_structure": "a measured one from the Crystallography Open Database"}, "values": {"static_permittivity": 35.5, "electronic_permittivity": 6.09, "ionic_permittivity": 29.4, "refractive_index": 2.47, "principal_refractive_indices": [2.391, 2.472, 2.539], "birefringence": 0.147, "reflectance_below_the_gap": 0.179, "electronic_polarisability_Å3_per_formula_unit": 25.8, "static_permittivity_tensor": [[25.5, -5.9, 2.6], [-5.9, 35.4, 3.8], [2.6, 3.8, 45.7]], "electronic_permittivity_tensor": [[5.93, -0.24, -0.06], [-0.24, 6.0, 0.15], [-0.06, 0.15, 6.35]], "born_charges_e": [{"site": "Bi1", "mean": 5.33, "tensor": [[5.94, -0.52, -0.25], [-0.22, 5.23, 0.43], [-0.36, 0.11, 4.83]]}, {"site": "Bi2", "mean": 5.32, "tensor": [[5.4, -0.19, 0.64], [0.22, 5.03, -0.4], [0.19, -0.12, 5.54]]}, {"site": "Bi3", "mean": 4.18, "tensor": [[4.23, -0.07, -0.01], [-0.51, 3.46, 0.36], [0.03, 0.38, 4.86]]}, {"site": "Bi4", "mean": 4.34, "tensor": [[3.94, -0.4, 0.14], [-0.5, 4.41, 0.33], [0.33, 0.38, 4.69]]}, {"site": "Bi5", "mean": 4.82, "tensor": [[4.37, 0.34, -0.49], [0.3, 5.05, 0.09], [-0.26, 0.02, 5.03]]}, {"site": "O1", "mean": -2.72, "tensor": [[-2.39, 0.4, -0.19], [0.23, -2.34, -0.42], [-0.14, -0.36, -3.42]]}, {"site": "O2", "mean": -2.6, "tensor": [[-1.98, 0.6, 0], [0.38, -3.36, -0.29], [0.24, -0.8, -2.46]]}, {"site": "O3", "mean": -2.53, "tensor": [[-1.85, 0.65, -0.42], [0.37, -2.54, 0.32], [-0.42, 0.83, -3.2]]}, {"site": "O4", "mean": -2.58, "tensor": [[-3.18, 0.11, 0.54], [0.09, -1.93, -0.27], [0.94, -0.42, -2.62]]}, {"site": "O5", "mean": -2.67, "tensor": [[-3.4, -0.12, -0.15], [-0.27, -1.76, -0.5], [-0.6, -0.26, -2.86]]}, {"site": "O6", "mean": -2.78, "tensor": [[-2.91, -0.5, 0.37], [0.16, -2.84, -0.2], [0.35, -0.3, -2.6]]}, {"site": "O7", "mean": -2.78, "tensor": [[-2.49, -0.67, 0.02], [-0.25, -3.25, 0.57], [-0.39, 0.53, -2.6]]}], "infrared_active_frequencies_cm-1": [51, 58, 62, 68, 83, 90, 113, 116, 118, 129, 146, 157, 176, 187, 193, 197, 221, 247, 256, 273, 287, 293, 314, 331, 366, 392, 467, 498, 509, 541, 576, 585, 589], "permittivity_that_each_adds": [4.1, 3.8, 1.84, 0.51, 0.86, 0.33, 0.32, 0.19, 1.68, 1.16, 2.17, 0.56, 0.64, 1.1, 2.95, 0.25, 0.83, 1.14, 1.01, 0.71, 0.33, 0.5, 0.9, 0.14, 0.05, 0.25, 0.07, 0.26, 0.34, 0.03, 0.09, 0.19, 0.11], "other_optical_frequencies_cm-1": [53, 55, 69, 79, 88, 105, 120, 126, 136, 144, 165, 191, 218, 225, 236, 253, 266, 297, 309, 316, 342, 368, 408, 445, 491, 497, 531, 585, 629, 650], "highest_polar_longitudinal_frequency_cm-1": 639}, "ground_state": {"method": "r²SCAN", "program": "dft", "energy_above_hull_meV_per_atom": 0, "magnetic_order": "none"}, "notes_on_the_results": {"notes": ["Of the 29.4 that the ions add to the mean permittivity, 4.10 comes from the vibration at 51 cm⁻¹ (kinetic energy 92% Bi), 3.80 from that at 58 cm⁻¹ (89% Bi and 11% O) and 2.95 from that at 193 cm⁻¹ (70% O and 30% Bi). The polar vibrations' mean frequency, weighted by what each adds and taken over inverse squares, is 85 cm⁻¹.", "The lowest optical vibration's kinetic energy is 92% Bi, and the highest one's 99% O.", "The structure's symmetry forbids piezoelectricity."]}, "run_times": {"this_property": ["r²SCAN DFPT Γ-point phonons, permittivity and Born charges with their ground state (22 atoms, 48 k-points, 6×6×6 k-mesh for the field's response in a reduced basis): 20 min on 16 vCPUs (AMD EPYC)."]}}